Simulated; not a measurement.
{"property": "core-level binding energies and their shifts (XPS)", "surface": "bare α-Al₂O₃(0001)", "species": "C6H6 (benzene), adsorbed whole. 1 of its C is bonded to 1 Al of the surface.", "structure_from": "r²SCAN+rVV10 in our DFT code relaxed it, after a search with a learned potential. It's the lowest structure found in which the adsorbate stays whole, and its reactions, which may lead lower, weren't searched for. In that functional it lies at -1.01 eV from the clean slab and the free adsorbate.", "series": ["Core levels after adsorption of substituted benzenes on bare α-Al₂O₃(0001), changing the substituent", "Core levels after adsorption of aromatic rings on bare α-Al₂O₃(0001), changing the ring", "Core levels after adsorption of C6H6 on bare oxides, changing the oxide", "Core levels after adsorption of C6H6 on α-Al₂O₃(0001), changing how the surface is ended"], "slab": "The slab was cut from the bulk crystal, with 4 Al–O₃–Al layers, of which the lowest is held. Its back is bare and relaxed. Here its cell has 56 Al, 84 O, 6 C and 6 H in all, on 1.37 nm², which makes 0.73 of the added species per nm².", "definition": "A binding energy is the energy that takes one electron out of that atom's core shell, with the other electrons relaxed and the nuclei held, as in the main line of an X-ray photoelectron spectrum (XPS). It counts from the clean face's vacuum level, with the substrate's own lines held where they are on the clean face, as spectra are aligned in practice. A measured spectrum counts from the sample's Fermi level, and so lies several eV lower, so it's the distances between the lines here, the substrate's included, that compare with one. A shift is this line less the other, so that a positive one is a higher binding energy. Its initial-state part is the change in the depth of the shell's Kohn–Sham level without a hole, and its final-state part is the rest, which is negative where the hole is better screened. Satellites, multiplets and vibrations are left out.", "method": "Plane-wave PAW DFT in VASP 6.6.1, in r²SCAN, HSE06 and PBEsol, all on that one structure, with a cutoff of 450 eV, real-space projectors, Gaussian smearing of 0.05 eV, the Γ point, and the Coulomb kernel cut off across the vacuum. The PAW files are Al_GW, O, C and H. Each energy is the difference of two self-consistent total energies, with and without the hole (ΔSCF). The hole is spherical and has no spin, and the rest of the core is frozen. The runs have no spin. The electron leaves the slab. Our own classical correction turns the thin slab, with a hole in every cell, into a thick solid with one hole. It treats the hole as a charge in a layered dielectric (after Komsa and Pasquarello, Phys. Rev. Lett. 110, 095505, 2013), whose permittivity is the slab's own answer to a field in r²SCAN. With a hole the bands' fillings are held, with few or no empty bands, so VASP's warnings of too few bands and of their order are expected. The energy is minimised until a step gains under 3 meV, or for at most 16 steps (twice, if those still gain over 30), in PBEsol from the ground state's orbitals, and then in each other functional from the last one's. That aims at the state which grows out of the ground state, though where the hole pulls an empty level down, electrons can drift into it. Charges are Bader's, from critic2, and count the hole's own. They're only a rough guide to a shift, since a hole makes its atom's basin swell, and the border between two atoms of one element moves easily. So a species' gain of Bader electrons overstates what the hole draws from the slab, most of all where its atom is bonded to the surface. A bond here is a distance within about 0.4 Å of the sum of two covalent radii.", "scale": "The calculation gives only differences, so each functional is made to match one measured line of each element, which no shift depends on: C 1s at 290.84 eV in CH4 gas (as given by Wang and Chong, 2025); Al 2p3/2 at 72.7 eV from the Fermi level in aluminium (as given by Preobrajenski et al., 2021), with HSE06 made to match r²SCAN on AlCl3 gas instead; O 1s at 539.9 eV in H2O gas (as given by Ozaki et al., 2016). ", "known_errors": "Our lab check was on OH, water and small molecules on oxides, half of them on TiO₂. r²SCAN missed 14 measured shifts between two lines of one element in one sample by 0.30 eV on average, or 11% of their mean size (HSE06 by 0.31 eV and PBEsol by 0.29 eV), and by 1.1 at most, and had the right sign in 14 of the 14 of 0.2 eV or more. It missed 4 distances between lines of unlike elements by 0.34 eV on average, or 0.16% (HSE06 by 0.26 eV and PBEsol by 0.53 eV), and by 0.5 at most. That met our own marks. The scale of Al is set in a metallic crystal, and carries over to other materials less well. On such scales r²SCAN's binding energies of gases were off from measurements by -0.1 to +0.1 eV for Sn, -1.2 to -0.3 eV for Ti, -1.1 to -0.3 eV for Cr, +0.3 to +0.4 eV for Fe and +0.2 to +0.9 eV for Co (at most 0.3%), and no other element was tested. A distance between such a line and another element's has that error too, and shifts between like compounds should be surer. On the molecules by which we chose the PAW files, r²SCAN's shifts differed on average from those of all-electron PySCF, whose whole core relaxes, by 0.05 eV for C (1%; 10 molecules; 0.03 eV in the final-state part alone), 0.15 eV for Al (6%; 6 molecules; 0.09 eV in the final-state part alone) and 0.03 eV for O (2%; 8 molecules; 0.05 eV in the final-state part alone). In tests on a few insulators and semiconductors, a line moved by 0.03 eV on average and 0.16 at most with the holes twice as far apart, at the same coverage (21 holes, in PBEsol); by 0.03 eV on average and 0.10 at most with a thicker slab (9 holes, in PBEsol); by 0.01 eV on average and 0.08 at most with a finer k-mesh (15 holes, in PBEsol); by 0.03 eV on average and 0.13 at most with a cutoff of 600 eV and exact projectors (9 holes, in r²SCAN). Between our thin slabs of one compound, the distance of the substrate's own lines from each other varies by up to about 0.4 eV (0.7 in SrTiO₃). No shift of a surface species from a free molecule was checked against measurements, and such a one also has the error of the face's vacuum level. The lines are for this coverage, and include the field of the species in the other cells. In three PBEsol tests outside metals, a quarter of the coverage moved a line by 0.14 to 0.37 eV, or 14 to 27% of the species' change to the vacuum level. A line also depends on its structure: bonds 0.02 Å shorter moved one molecule's Hf 4f by 0.22 eV.", "substrate": {"about": "Its own lines are of a hole on one atom near the clean slab's middle, which is only 3 Å under its outermost atoms, moved by their initial-state shifts to the mean of that element's atoms there.", "binding_energy_eV": {"Al 2p3/2": {"r²SCAN": 78.69, "HSE06": 78.57, "PBEsol": 78.47}, "O 1s": {"r²SCAN": 535.34, "HSE06": 535.24, "PBEsol": 535.46}}, "electronic_permittivity_in_the_slab's_middle_in_r²SCAN": 3.2, "change_of_the_vacuum_level_from_the_clean_face's_in_r²SCAN_eV": -0.41}, "lines": [{"line": "C 1s", "atom": "C1", "which_is": "C in C6H6, bonded to H and 2 C, and to Al of the surface", "atoms_like_it_with_itself": 1, "bond_lengths_ang": {"H": [1.09], "C": [1.4, 1.4], "surface Al": [2.28]}, "height_over_the_clean_face's_outermost_heavy_atom_ang": 2.6, "binding_energy_eV": {"r²SCAN": 290.57, "HSE06": 290.62, "PBEsol": 290.62}, "shifts": [{"from": "free C6H6's C bonded to H and 2 C", "eV": {"r²SCAN": 0.25, "HSE06": 0.26, "PBEsol": 0.21}, "initial-state_part_in_r²SCAN_eV": 1.12, "final-state_part_in_r²SCAN_eV": -0.87}], "in_r²SCAN": {"bader_charge_without_and_with_the_hole_e": [-0.29, -1.39], "species'_gain_of_bader_electrons_with_the_hole": 0.11, "correction_for_the_hole's_images_already_included_eV": 2.56}}, {"line": "C 1s", "atom": "C2", "which_is": "C in C6H6, bonded to H and 2 C", "atoms_like_it_with_itself": 5, "bond_lengths_ang": {"H": [1.08], "C": [1.39, 1.39]}, "height_over_the_clean_face's_outermost_heavy_atom_ang": 3.0, "binding_energy_eV": {"r²SCAN": 290.4, "HSE06": 290.48, "PBEsol": 290.41}, "shifts": [{"from": "free C6H6's C bonded to H and 2 C", "eV": {"r²SCAN": 0.08, "HSE06": 0.12, "PBEsol": 0.01}, "initial-state_part_in_r²SCAN_eV": 1.05, "final-state_part_in_r²SCAN_eV": -0.97}], "in_r²SCAN": {"bader_charge_without_and_with_the_hole_e": [-0.12, -1.22], "species'_gain_of_bader_electrons_with_the_hole": 0.14, "range_of_the_like_atoms'_initial-state_shifts_from_this_one_eV": [-0.12, 0.11], "correction_for_the_hole's_images_already_included_eV": 2.57}}, {"line": "Al 2p3/2", "atom": "Al3", "which_is": "surface Al bonded to 3 O, and to C of the species", "atoms_like_it_with_itself": 1, "bond_lengths_ang": {"O": [1.71, 1.71, 1.71], "species C": [2.28]}, "height_over_the_clean_face's_outermost_heavy_atom_ang": 0.3, "binding_energy_eV": {"r²SCAN": 78.55, "HSE06": 78.49, "PBEsol": 78.45}, "shifts": [{"from": "the substrate's own line", "eV": {"r²SCAN": -0.14, "HSE06": -0.09, "PBEsol": -0.03}, "initial-state_part_in_r²SCAN_eV": -0.32, "final-state_part_in_r²SCAN_eV": 0.18}], "in_r²SCAN": {"bader_charge_without_and_with_the_hole_e": [2.45, 2.82], "correction_for_the_hole's_images_already_included_eV": 2.29}}], "agreement_of_the_functionals": {"shifts_whose_sign_they_agree_on": 1, "shifts_whose_sign_they_disagree_on": 0, "other_shifts_within_0.1_eV_of_zero_in_one_or_more": 2, "their_mean_span": "0.10 eV, or 60% of the shifts' mean size"}, "clean_face's_top_atoms'_binding_energies_in_r²SCAN_eV": ["Al bonded to 3 O, 0.0 Å deep: 79.04", "Al bonded to 6 O, 1.0 Å deep: 78.19", "Al bonded to 6 O, 1.3 Å deep: 78.65"], "structure": {"about": "In Å, with z along the outward normal. The atoms with lines are numbered, and the rest of the species and the slab's nearest atoms follow.", "cell_ang": [[12.576, 0.0, 0.0], [-6.288, 10.891, 0.0], [0.0, 0.0, 20.0]], "atoms": ["C1 0.00 0.00 0.00", "C2 -0.44 2.70 0.47", "Al3 0.00 0.18 -2.27", "C 0.86 2.22 0.37", "C 1.09 0.87 0.14", "C -1.31 0.49 0.09", "C -1.52 1.84 0.33", "H 1.70 2.91 0.45", "H 2.10 0.50 0.03", "H 0.17 -1.07 -0.12", "H -2.15 -0.18 -0.06", "H -2.53 2.23 0.37", "H -0.61 3.76 0.64", "O 1.54 -0.42 -2.72", "O -0.27 1.80 -2.73", "O -1.27 -0.88 -2.72", "Al 2.67 0.68 -3.57", "Al -1.78 2.22 -3.57", "Al -0.89 -2.40 -3.57", "O -2.91 1.13 -2.70", "O -1.53 0.80 -4.87", "O 0.21 -1.47 -4.87", "O 1.31 1.17 -4.87", "O 2.29 2.21 -2.69", "O 0.62 -2.84 -2.69", "Al -2.67 -0.35 -3.85", "Al 0.89 2.74 -3.85", "Al 1.78 -1.89 -3.84", "O -3.86 -1.28 -2.69", "Al 0.00 0.17 -5.72", "O -2.20 3.75 -2.70", "Al -0.90 4.83 -2.61", "O 4.20 0.27 -2.70", "O 0.68 4.24 -2.70"]}, "run_times": ["the ground state of a slab in VASP, in PBEsol and then r²SCAN and then HSE06, with its answer to a field (152 atoms): 1,320 s on 16 vCPUs (Intel Xeon).", "a core hole of a slab in VASP, in PBEsol and then r²SCAN and then HSE06, 3 runs (152 atoms): 716 to 1,192 s each on 16 vCPUs (AMD EPYC, Intel Xeon)."]}